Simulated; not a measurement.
{"formula": "Y2ScZrN4", "space_group": "P2/m", "property": "electric field gradients and quadrupole couplings", "method": {"name": "r²SCAN", "program": "dft", "known_error": "In our tests on 74 crystals, 83 quadrupole couplings of various elements lay typically 10% from the measured ones, and within 25% four times in five, though small ones can be far off."}, "notes": ["The gradients are for atoms at rest. Vzz is the tensor's principal value of largest size. A coupling is the size of eQVzz/h, for the isotope's tabulated quadrupole moment Q (Stone, IAEA, INDC(NDS)-0833, 2021). A site's number counts its element's sites in the structure's order."], "caution": "Some of these results are doubtful; see the notes after them.", "structure": {"cell": {"a": 5.748, "b": 3.323, "c": 5.788, "beta": 109.29}, "sites": [["Y", "1a", 0, 0, 0], ["Y", "1e", 0.5, 0.5, 0], ["Sc", "1f", 0, 0.5, 0.5], ["Zr", "1g", 0.5, 0, 0.5], ["N", "2m", 0.2472, 0, 0.7325], ["N", "2n", 0.2579, 0.5, 0.2682]], "relaxed_in": "r²SCAN", "starting_structure": "a calculated one from the Alexandria database"}, "values": {"sites": {"Y1": {"Vzz_1e21_V_per_m2": -2.52, "asymmetry": 0.19}, "Y2": {"Vzz_1e21_V_per_m2": -2.66, "asymmetry": 0.27}, "Sc": {"Vzz_1e21_V_per_m2": 0.51, "asymmetry": 0.29, "Vzz_axis": "at 50° to its shortest bond (to N)", "isotope": "45Sc", "quadrupole_coupling_size_MHz": 2.74, "highest_NQR_line_MHz": 0.582}, "Zr": {"Vzz_1e21_V_per_m2": 1.57, "asymmetry": 0.99, "isotope": "91Zr", "quadrupole_coupling_size_MHz": 6.67, "highest_NQR_line_MHz": 1.77}, "N1": {"Vzz_1e21_V_per_m2": -0.23, "asymmetry": 0.05, "isotope": "14N", "quadrupole_coupling_size_MHz": 0.114, "highest_NQR_line_MHz": 0.087}, "N2": {"Vzz_1e21_V_per_m2": -0.12, "asymmetry": 0.52, "isotope": "14N", "quadrupole_coupling_size_MHz": 0.059, "highest_NQR_line_MHz": 0.052}}}, "ground_state": {"method": "r²SCAN", "program": "dft", "energy_above_hull_meV_per_atom": 22, "magnetic_order": "none"}, "notes_on_the_results": {"notes": ["At Y1, Y2, Zr, N1 and N2, a coarser mesh of k-points may change the gradient by up to a quarter, or by 0.04 × 10²¹ V/m² where it is small.", "Where the asymmetry is near 1, Vzz's sign and axis say little."]}, "run_times": {"this_property": ["r²SCAN single point with electric field gradients, 2 runs (8 atoms): 13 s (1,760 k-points) and 23 s (3,744 k-points) on 16 vCPUs (AMD EPYC)."]}}